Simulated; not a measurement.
{"series": "elimination from an adsorbed fragment, as the site changes (reaction: SnCl₃* + H* → SnCl₂* + HCl(g); crystal: Ge; face: (001)-2×1; cover of the other sites: H)", "what_changes": "the site", "about": "These values are gathered from the members' own records, and the series may have further members that aren't given here. A pair of members is compared in the methods that have both. The methods disagree on it if two put it in opposite orders, each by more than any stated margin, and it's otherwise too close to tell if one is within that margin. Signs are counted likewise. A percentage is null where the mean size is within the margin. Agreement between methods doesn't show that they're right.", "quantities": [{"quantity": "the reaction energy, in eV", "methods_and_checks": [{"for": ["at neighbouring atoms of two dimers in one row (Ge–SnCl₃ and Ge–H)"], "about": "Plane-wave PAW DFT on slabs in the DFT code, with no zero-point terms. A learned potential proposed the structures, r²SCAN+rVV10 converged them, and any other method is a single point on those. This sort of step hasn't been checked against measurements. Where 17 of our saddles' energies from the gas were set against experiments, mostly for small molecules on silicon and metals, r²SCAN+rVV10 was off by 0.38 eV on average (70% of their mean size), and too low in 16. On the same structures the error was 0.30 eV (55%) in rev-vdW-DF2, 0.28 eV (51%) in RPBE. RPBE has no dispersion term, so can put a state that dispersion binds, as it does a large adsorbed molecule, far too high. The methods' agreement is therefore also counted without it."}, {"for": ["at the two atoms of one dimer (Ge–SnCl₃ and Ge–H)"], "about": "Plane-wave PAW DFT on slabs in the DFT code, with no zero-point terms. A learned potential proposed the structures, r²SCAN+rVV10 converged them, and any other method is a single point on those. This sort of step hasn't been checked against measurements. Where 17 of our saddles' energies from the gas were set against experiments, mostly for small molecules on silicon and metals, r²SCAN+rVV10 was off by 0.38 eV on average (70% of their mean size), and too low in 16. On the same structures the error was 0.30 eV (55%) in rev-vdW-DF2, 0.28 eV (51%) in RPBE. RPBE has no dispersion term, so can put a state that dispersion binds, as it does a large adsorbed molecule, far too high. The methods' agreement is therefore also counted without it. A value “on a cluster” is a hybrid's on the slab, corrected to the named method on a cluster that is cut from it, and so isn't independent of that hybrid's."}], "members": [{"member": "at neighbouring atoms of two dimers in one row (Ge–SnCl₃ and Ge–H)", "r²SCAN+rVV10": 1.34, "HSE06-D3(BJ)": 1.35, "rev-vdW-DF2": 1.07, "RPBE": 0.7}, {"member": "at the two atoms of one dimer (Ge–SnCl₃ and Ge–H)", "note": "Its own record lists a doubt. Its largest rise ends at a product far above its lowest.", "r²SCAN+rVV10": 1.25, "HSE06-D3(BJ)": 1.21, "rev-vdW-DF2": 0.89, "RPBE": 0.58}], "agreement": {"margin": 0.03, "all methods but RPBE": {"on_each_member's_sign": {"agree": 2, "disagree": 0}, "on_each_pair's_order": {"agree": 1, "disagree": 0}}, "all methods": {"on_each_member's_sign": {"agree": 2, "disagree": 0}, "on_each_pair's_order": {"agree": 1, "disagree": 0}}, "HSE06-D3(BJ) against r²SCAN+rVV10": {"on_each_member's_sign": {"agree": 2, "disagree": 0}, "on_each_pair's_order": {"agree": 1, "disagree": 0}, "mean_difference": -0.015, "mean_absolute_difference_as_percent_of_the_mean_size": 1.9, "mean_absolute_difference_in_changes_between_members_as_percent_of_their_mean_size": 55.6}, "rev-vdW-DF2 against r²SCAN+rVV10": {"on_each_member's_sign": {"agree": 2, "disagree": 0}, "on_each_pair's_order": {"agree": 1, "disagree": 0}, "mean_difference": -0.315, "mean_absolute_difference_as_percent_of_the_mean_size": 24.3, "mean_absolute_difference_in_changes_between_members_as_percent_of_their_mean_size": 100.0}, "RPBE against r²SCAN+rVV10": {"on_each_member's_sign": {"agree": 2, "disagree": 0}, "on_each_pair's_order": {"agree": 1, "disagree": 0}, "mean_difference": -0.655, "mean_absolute_difference_as_percent_of_the_mean_size": 50.6, "mean_absolute_difference_in_changes_between_members_as_percent_of_their_mean_size": 33.3}}}]}